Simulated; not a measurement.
{"film": "amorphous HfO₂", "guest": "Mn", "charge": "+2", "method": "Plane-wave PAW DFT in our DFT code, at Γ, in fixed periodic cells with one added atom of the guest. Many starts were proposed by a learned potential, and r²SCAN found every structure here, with a cutoff of 330 eV, coarse grids and a held total spin. Energies are single points at those structures, with a free spin and the program's search for lower electronic states, in r²SCAN, r²SCAN+rVV10 and PBEsol at 570 eV, and in HSE06 and DD-PBE0 at 510 eV. (The cutoffs are smooth, and the program's warnings quote their upper ends, 10% higher.) Another method may prefer another site, spin or path than r²SCAN's. DD-PBE0 is PBE0 with 1/ε∞ of exact exchange, here 0.23. A full shell with a wide gap was tested for a magnetic state only in r²SCAN. There is no spin–orbit coupling, and no thermal or zero-point term. A cell's highest filled and lowest empty Kohn–Sham levels are given where they lie at the guest, shifted for its images, which can put them outside the gap.", "cells": "The film is modelled by 6 periodic cells, with no surface, which were chosen from 12 for a low energy and a wide gap. First the learned potential PET-MAD-S 1.6 quenched them from the melt at a median rate of about 70 K/ps, with springs to keep hot anions from pairing. r²SCAN, in an earlier build of our DFT code, then aged each by keeping whichever of over 100 local disturbances lowered it, and r²SCAN+rVV10 relaxed it to zero stress. This record uses 4 of them.", "check_against_measurements": "This film and charge haven't been checked. In the method's main check, which it missed, singly charged ions' barriers in SiO₂ and As₂Se₃ were about a quarter too low. Six looser comparisons were from 56% too low to 31% too high, and four disputed or doubtful measurements were missed by factors of 2 to 9.", "known_errors": "Cells' barriers scatter by a median 21% of their mean. A missed chain leaves a barrier too high, and a missed site too low. Searched twice as hard from another seed, 11 barriers under 2.8 eV moved by a mean of 7% (37% at worst). Higher ones are usually too high: 11 moved by a mean of 12% (39% at worst), mostly downwards. The RPA, at r²SCAN's structures, differed from 113 full shells' barriers by a mean of 4%, and VASP's r²SCAN from 14 barriers by 1%. In cells four times as large, 9 barriers at charge +1 moved by a mean of 1.4%, and 3 other saddles weren't found again. Real films have rarer and deeper traps, and other defects, than a few small cells do.", "film_alone": {"atoms_in_a_cell": {"Hf": 36, "O": 72}, "density_g_per_cm3": 9.71, "r²SCAN_permittivity_at_Γ_as_a_median_of_three_cells": {"static": 19.0, "optical": 4.43}, "gap_at_Γ_eV": {"r²SCAN": 4.46, "r²SCAN+rVV10": 4.43, "PBEsol": 3.91, "HSE06": 5.57, "DD-PBE0": 6.14}}, "definitions": "A cell's barrier is the highest top on the lowest chain of hops found that takes the guest from its lowest site to a site at least 10 Å away, and counts from the lowest site. The search, in r²SCAN, pulled the guest from the low sites in many directions, ran elastic bands between some of them, converged the saddles that mattered, and relaxed to both sides of each. The other methods were run only at the first site and r²SCAN's one or two highest tops, so they can miss their own highest. It's that atom's own barrier, with no field and no other defect. The charge is the whole cell's, and the barrier has no correction for its images. The film's strain energy is that of its atoms as they stand, with the guest taken away, over the untouched film. Its lasting change compares the last site with the first, each emptied and relaxed. Two of the film's atoms count as bonded up to 0.33 Å over their covalent radii's sum, unless both are Si, Ge, B or P and they share two or more N, O or C neighbours. A bond is listed as broken or made only if their distance also changes by over 0.5 Å, and a metal's contacts with metals, Si or Ge aren't listed.", "this_charge's_mean_energy_over_the_stablest_at_mid-gap_eV": {"r²SCAN": 0.0, "HSE06": 0.0}, "methods_spread_percent_of_r²SCAN's": 14, "methods_agree_on_the_cells'_order": true, "rates": {"about": "log₁₀ of the rate a second of such a move, from each method's mean barrier, with an assumed prefactor of 10¹³ a second, no field, and the film and the charge unchanged. An error of 0.2 eV is 1.5 powers of ten at 400 °C.", "100 °C": {"r²SCAN": -26.4, "r²SCAN+rVV10": -26.4, "PBEsol": -21.7, "HSE06": -27.2, "DD-PBE0": -27.2, "r²SCAN's_slowest_and_fastest_cells": [-30.4, -24.2]}, "400 °C": {"r²SCAN": -8.9, "r²SCAN+rVV10": -8.9, "PBEsol": -6.2, "HSE06": -9.3, "DD-PBE0": -9.3, "r²SCAN's_slowest_and_fastest_cells": [-11.1, -7.6]}}, "by_cell": {"cell 1": {"search": "4 paths that a learned potential proposed, 248 pulls and 18 bands met 72 sites and 27 converged saddles, in 8,236 force calls, of which the last 4,785 gained little or nothing.", "r²SCAN": {"lowest_site": {"film's_bonds_changed": "none", "neighbours_Å": "O 1.91, O 1.99, O 2.00, O 2.07", "guest's_Bader_charge_e": 1.44, "cell's_moment_μB": 5.0, "guest's_Hirshfeld_moment_μB": 4.31, "highest_filled_level": {"over_the_film's_valence_edge_eV": 0.76, "share_on_the_guest": 0.6}, "film's_strain_energy_eV": 1.77, "atoms_within_3.6_Å_of_the_guest_xyz": "O -0.52 -1.45 1.13; O -0.48 1.92 -0.22; O 1.28 -0.80 -1.31; O 1.80 0.55 0.85; O -2.68 -0.12 0.39; O -1.25 -1.71 -1.85; Hf -2.08 -2.14 0.08; Hf 1.09 2.50 1.24; Hf -2.25 1.90 0.92; Hf 0.13 -0.59 -3.03; Hf 2.69 0.84 -1.28; O -0.69 2.01 2.25; O 1.00 1.30 -2.66; Hf 0.82 -1.84 2.52; O 2.22 -2.30 0.91; O 2.03 2.81 -0.58; O -0.12 -0.24 3.53"}, "highest_top": {"distance_from_the_lowest_site_Å": 4.4, "film's_bonds_changed_since_then": {"broken": {"Hf–O": 3}, "made": {"Hf–O": 4}}, "neighbours_Å": "O 1.91, O 1.96, O 2.05, O 2.25, O 2.33, O 2.38", "guest's_Bader_charge_e": 1.43, "cell's_moment_μB": 5.0, "guest's_Hirshfeld_moment_μB": 4.26, "highest_filled_level": {"over_the_film's_valence_edge_eV": 2.03, "share_on_the_guest": 0.58}, "lowest_empty_level": {"over_the_film's_valence_edge_eV": 3.5, "share_on_the_guest": 0.4}, "film's_strain_energy_eV": 4.9, "atoms_within_3.6_Å_of_the_guest_xyz": "O -0.73 0.41 -1.71; O 0.46 -1.06 1.58; O 1.61 -1.08 -0.68; O -1.47 1.31 1.09; O 0.86 2.14 -0.37; O -1.42 -1.88 -0.32; Hf -1.19 2.35 -0.81; Hf -0.74 0.14 2.69; Hf 0.47 -2.81 0.35; Hf 2.85 0.58 -0.62; Hf -1.24 -1.58 -2.54; O -2.36 -1.02 2.07; O 0.29 -3.01 -1.77; O 2.34 0.71 -2.58; Hf 0.44 1.20 -3.34; O 3.02 1.68 0.95"}, "hops": [{"top_eV": 0.96, "neighbours_at_the_top_Å": "O 1.91, O 1.97, O 1.97, O 2.18", "next_site_eV": 0.47, "neighbours_there_Å": "O 2.02, O 2.03, O 2.07, O 2.09, O 2.10", "guest_moves_Å": 2.8, "film's_largest_move_Å": 0.3}, {"top_eV": 2.76, "neighbours_at_the_top_Å": "O 1.90, O 1.93, O 1.94, O 2.48", "next_site_eV": 2.37, "neighbours_there_Å": "O 1.92, O 1.94, O 2.11, O 2.12, O 2.15", "guest_moves_Å": 2.7, "film's_largest_move_Å": 2.0, "lesser_sites_passed": 2}, {"top_eV": 2.9, "neighbours_at_the_top_Å": "O 1.91, O 1.96, O 2.05, O 2.25, O 2.33, O 2.38", "next_site_eV": 0.31, "neighbours_there_Å": "O 1.92, O 2.08, O 2.13, O 2.15, O 2.26, O 2.39", "guest_moves_Å": 2.9, "film's_largest_move_Å": 2.0, "lesser_sites_passed": 2}, {"top_eV": 2.71, "neighbours_at_the_top_Å": "O 1.86, O 1.88, O 2.23, O 2.31, Hf 2.68", "next_site_eV": 1.78, "neighbours_there_Å": "O 1.92, O 2.01, O 2.04, O 2.04", "guest_moves_Å": 3.5, "film's_largest_move_Å": 0.4}, {"top_eV": 2.03, "neighbours_at_the_top_Å": "O 1.98, O 2.03, O 2.17, O 2.21, O 2.33", "next_site_eV": 1.54, "neighbours_there_Å": "O 1.91, O 1.93, O 1.93, O 2.09", "guest_moves_Å": 2.1, "film's_largest_move_Å": 0.3, "lesser_sites_passed": 4}, {"top_eV": 2.8, "neighbours_at_the_top_Å": "O 1.86, O 1.94, O 1.97, O 2.61", "next_site_eV": 1.48, "neighbours_there_Å": "O 1.96, O 2.03, O 2.12, O 2.12, O 2.37, O 2.49", "guest_moves_Å": 2.7, "film's_largest_move_Å": 0.3}], "film's_bonds_changed_at_the_end": "none", "lasting_change_in_the_film_eV": 0.0}}, "cell 2": {"search": "10 paths that a learned potential proposed, 298 pulls and 15 bands met 94 sites and 42 converged saddles, in 9,539 force calls, of which the last 4,883 gained little or nothing.", "r²SCAN": {"lowest_site": {"film's_bonds_changed": {"broken": {"Hf–O": 12}, "made": {"Hf–O": 14}}, "neighbours_Å": "O 1.98, O 2.01, O 2.06, O 2.19, O 2.38, O 2.45", "guest's_Bader_charge_e": 1.48, "cell's_moment_μB": 5.0, "guest's_Hirshfeld_moment_μB": 4.38, "highest_filled_level": {"over_the_film's_valence_edge_eV": 1.31, "share_on_the_guest": 0.62}, "film's_strain_energy_eV": 1.4, "atoms_within_3.6_Å_of_the_guest_xyz": "O -1.62 1.11 0.29; O 1.97 0.15 -0.38; O 0.42 -0.08 2.01; O -1.24 -1.76 0.38; O 0.25 1.73 -1.62; O -0.12 -1.38 -2.02; Hf -2.90 -0.52 -0.15; O 1.90 -2.00 1.49; Hf 1.84 -0.56 -2.48; Hf 2.53 0.02 1.87; Hf -0.13 -2.34 2.14; Hf 2.12 2.27 -0.76; O -2.57 0.48 -2.04; O 2.28 1.96 1.44; Hf -1.62 2.40 -1.80"}, "highest_top": {"distance_from_the_lowest_site_Å": 4.2, "film's_bonds_changed_since_then": {"broken": {"Hf–O": 7}, "made": {"Hf–O": 6}}, "neighbours_Å": "O 1.96, O 1.97, O 2.18, O 2.31, O 2.58, Hf 2.72", "guest's_Bader_charge_e": 1.43, "cell's_moment_μB": 5.0, "guest's_Hirshfeld_moment_μB": 4.37, "highest_filled_level": {"over_the_film's_valence_edge_eV": 0.59, "share_on_the_guest": 0.54}, "lowest_empty_level": {"over_the_film's_valence_edge_eV": 3.01, "share_on_the_guest": 0.54}, "film's_strain_energy_eV": 2.73, "atoms_within_3.6_Å_of_the_guest_xyz": "O 0.72 0.23 -1.80; O -1.36 0.21 1.41; O 0.67 -1.77 1.08; O -0.79 -1.95 -0.95; O -1.07 2.20 -0.82; O 0.49 1.60 2.07; Hf -1.42 -2.08 1.02; Hf 1.14 -1.87 -1.82; Hf 1.01 2.33 -1.39; O 2.53 1.63 -0.04; Hf -1.17 2.51 1.19; O 2.83 -1.15 -0.61; O -3.10 -0.22 -0.31; Hf -0.52 0.43 3.50"}, "hops": [{"top_eV": 0.55, "neighbours_at_the_top_Å": "O 1.92, O 1.97, O 2.08, O 2.39, O 2.64, Hf 2.88", "next_site_eV": 0.38, "neighbours_there_Å": "O 2.03, O 2.04, O 2.11, O 2.12, O 2.39", "guest_moves_Å": 2.4, "film's_largest_move_Å": 0.5, "lesser_sites_passed": 2}, {"top_eV": 2.82, "neighbours_at_the_top_Å": "O 1.96, O 1.97, O 2.18, O 2.31, O 2.58, Hf 2.72", "next_site_eV": 1.85, "neighbours_there_Å": "O 2.04, O 2.05, O 2.09, O 2.25, O 2.40, O 2.46", "guest_moves_Å": 3.5, "film's_largest_move_Å": 0.7}, {"top_eV": 2.12, "neighbours_at_the_top_Å": "O 1.99, O 2.00, O 2.38, O 2.48, O 2.59, O 2.61, Hf 2.79", "next_site_eV": 0.34, "neighbours_there_Å": "O 1.94, O 2.00, O 2.04, O 2.17, O 2.25", "guest_moves_Å": 4.0, "film's_largest_move_Å": 0.7, "lesser_sites_passed": 2}, {"top_eV": 2.64, "neighbours_at_the_top_Å": "O 1.89, O 2.02, O 2.15, O 2.26, O 2.28", "next_site_eV": 0.36, "neighbours_there_Å": "O 1.95, O 2.00, O 2.04, O 2.16, O 2.27", "guest_moves_Å": 0.0, "film's_largest_move_Å": 0.5, "lesser_sites_passed": 2}, {"top_eV": 2.43, "top_is": "the highest point of a pull or a band, as no saddle converged", "neighbours_at_the_top_Å": "O 1.81, O 1.91, O 2.01, O 2.12, Hf 2.57", "next_site_eV": 0.91, "neighbours_there_Å": "O 1.97, O 1.98, O 2.03, O 2.14, O 2.37", "guest_moves_Å": 0.3, "film's_largest_move_Å": 1.2}, {"top_eV": 2.18, "neighbours_at_the_top_Å": "O 1.88, O 2.08, O 2.10, O 2.24, O 2.37, O 2.58, Hf 2.70", "next_site_eV": 1.98, "neighbours_there_Å": "O 1.90, O 2.07, O 2.18, O 2.21, O 2.27, O 2.31", "guest_moves_Å": 1.6, "film's_largest_move_Å": 1.2, "lesser_sites_passed": 1}], "film's_bonds_changed_at_the_end": {"broken": {"Hf–O": 15}, "made": {"Hf–O": 12}}, "lasting_change_in_the_film_eV": 0.4}}, "cell 3": {"search": "5 paths that a learned potential proposed, 243 pulls and 10 bands met 89 sites and 26 converged saddles, in 8,155 force calls, of which the last 4,735 gained little or nothing.", "r²SCAN": {"lowest_site": {"film's_bonds_changed": {"broken": {"Hf–O": 1}}, "neighbours_Å": "O 2.02, O 2.05, O 2.06, O 2.17, O 2.39", "guest's_Bader_charge_e": 1.47, "cell's_moment_μB": 5.0, "guest's_Hirshfeld_moment_μB": 4.44, "highest_filled_level": {"over_the_film's_valence_edge_eV": 0.92, "share_on_the_guest": 0.6}, "film's_strain_energy_eV": 1.97, "atoms_within_3.6_Å_of_the_guest_xyz": "O 0.75 -1.28 -1.37; O -0.82 1.12 -1.52; O 0.70 0.22 1.92; O 1.35 1.66 -0.33; O -2.10 0.10 1.13; Hf 0.20 0.04 -2.96; O -1.32 -2.14 1.83; Hf -1.04 -0.41 2.94; O 3.05 -1.01 0.42; Hf 1.70 2.21 1.72; Hf -0.06 3.08 -1.16; O -1.45 -2.82 -0.88; Hf -2.78 -1.80 0.31; O 2.35 0.14 -2.67; Hf 2.79 -1.71 -1.43; Hf 2.29 -1.05 2.54"}, "highest_top": {"distance_from_the_lowest_site_Å": 10.4, "film's_bonds_changed_since_then": {"broken": {"Hf–O": 1}, "made": {"Hf–O": 2}}, "neighbours_Å": "O 1.92, O 2.04, O 2.20, O 2.23, O 2.36, Hf 2.69, Hf 2.83", "guest's_Bader_charge_e": 1.41, "cell's_moment_μB": 5.0, "guest's_Hirshfeld_moment_μB": 4.31, "highest_filled_level": {"over_the_film's_valence_edge_eV": 0.77, "share_on_the_guest": 0.56}, "lowest_empty_level": {"over_the_film's_valence_edge_eV": 3.0, "share_on_the_guest": 0.51}, "film's_strain_energy_eV": 2.91, "atoms_within_3.6_Å_of_the_guest_xyz": "O -0.24 0.55 1.83; O 0.18 0.32 -2.00; O 1.37 -1.67 0.42; O -0.88 -1.77 -1.03; O -1.52 1.67 -0.68; O -2.59 -0.44 0.42; Hf 1.06 -1.66 -1.83; O 2.32 1.06 1.06; Hf 1.60 -0.54 2.21; Hf -2.23 -0.16 -1.74; O 0.73 2.78 0.13; Hf -2.25 1.31 1.43; Hf 0.18 2.45 -1.78; O 2.78 -0.56 -1.88; Hf 0.82 2.51 2.19"}, "hops": [{"top_eV": 1.8, "neighbours_at_the_top_Å": "O 2.02, O 2.07, O 2.12, O 2.14, O 2.33", "next_site_eV": 0.85, "neighbours_there_Å": "O 2.04, O 2.09, O 2.10, O 2.16, O 2.40", "guest_moves_Å": 0.3, "film's_largest_move_Å": 1.8}, {"top_eV": 2.33, "neighbours_at_the_top_Å": "O 1.93, O 1.96, O 2.23, O 2.32, O 2.62", "next_site_eV": 1.88, "neighbours_there_Å": "O 2.03, O 2.21, O 2.27, O 2.30, O 2.34, O 2.38", "guest_moves_Å": 4.4, "film's_largest_move_Å": 1.1, "lesser_sites_passed": 4}, {"top_eV": 2.45, "neighbours_at_the_top_Å": "O 2.00, O 2.17, O 2.20, O 2.22, O 2.36", "next_site_eV": 1.02, "neighbours_there_Å": "O 2.00, O 2.12, O 2.14, O 2.18, O 2.35", "guest_moves_Å": 1.6, "film's_largest_move_Å": 1.7, "lesser_sites_passed": 2}, {"top_eV": 1.47, "neighbours_at_the_top_Å": "O 2.00, O 2.12, O 2.13, O 2.19, O 2.21", "next_site_eV": 1.18, "neighbours_there_Å": "O 2.01, O 2.12, O 2.16, O 2.17, O 2.17", "guest_moves_Å": 0.1, "film's_largest_move_Å": 1.5}, {"top_eV": 2.4, "neighbours_at_the_top_Å": "O 1.93, O 1.95, O 1.98, O 2.09, O 2.49, Hf 2.59", "next_site_eV": 2.09, "neighbours_there_Å": "O 1.92, O 2.01, O 2.13, O 2.22, O 2.24, O 2.58", "guest_moves_Å": 3.9, "film's_largest_move_Å": 0.3, "lesser_sites_passed": 1}, {"top_eV": 3.22, "neighbours_at_the_top_Å": "O 1.92, O 2.04, O 2.20, O 2.23, O 2.36, Hf 2.69, Hf 2.83", "next_site_eV": 1.42, "neighbours_there_Å": "O 1.97, O 2.00, O 2.00, O 2.12", "guest_moves_Å": 4.5, "film's_largest_move_Å": 0.3}], "film's_bonds_changed_at_the_end": {"broken": {"Hf–O": 1}, "made": {"Hf–O": 1}}, "lasting_change_in_the_film_eV": 0.08}}, "cell 4": {"search": "4 paths that a learned potential proposed, 472 pulls and 13 bands met 163 sites and 41 converged saddles, in 17,351 force calls, of which the last 3,790 gained little or nothing. It had gone on from a lower site that was found after it first ended.", "r²SCAN": {"lowest_site": {"film's_bonds_changed": {"broken": {"Hf–O": 17}, "made": {"Hf–O": 19}}, "neighbours_Å": "O 2.03, O 2.05, O 2.06, O 2.19", "guest's_Bader_charge_e": 1.52, "cell's_moment_μB": 5.0, "guest's_Hirshfeld_moment_μB": 4.54, "highest_filled_level": {"over_the_film's_valence_edge_eV": 0.9, "share_on_the_guest": 0.64}, "film's_strain_energy_eV": 2.62, "atoms_within_3.6_Å_of_the_guest_xyz": "O -0.70 0.69 -1.78; O 2.04 -0.18 -0.09; O -0.62 -1.95 -0.24; O -1.00 1.66 1.02; O 1.74 2.28 1.25; O 0.03 -1.52 -2.91; O -0.53 -2.05 2.54; Hf -2.14 2.04 -1.54; O 1.91 2.19 -1.82; Hf 2.91 -1.54 -1.23; Hf -1.88 -2.75 1.15; Hf 3.14 1.70 -0.09; Hf 0.08 3.48 0.84"}, "highest_top": {"distance_from_the_lowest_site_Å": 6.8, "film's_bonds_changed_since_then": {"broken": {"Hf–O": 5}, "made": {"Hf–O": 6}}, "neighbours_Å": "O 1.90, O 1.93, O 1.96, O 2.10, Hf 2.74", "guest's_Bader_charge_e": 1.39, "cell's_moment_μB": 5.0, "guest's_Hirshfeld_moment_μB": 4.23, "highest_filled_level": {"over_the_film's_valence_edge_eV": 0.9, "share_on_the_guest": 0.56}, "lowest_empty_level": {"over_the_film's_valence_edge_eV": 3.64, "share_on_the_guest": 0.48}, "film's_strain_energy_eV": 2.61, "atoms_within_3.6_Å_of_the_guest_xyz": "O 0.75 -1.14 1.32; O -0.81 -0.38 -1.71; O 0.38 1.86 -0.48; O -1.55 0.79 1.18; Hf -0.36 -2.57 -0.87; O -1.75 -2.17 0.45; Hf -0.62 -0.28 2.75; O 1.21 -1.64 -1.99; Hf -1.20 1.68 -1.98; O 0.52 1.43 2.68; Hf -0.69 2.70 1.42; Hf 2.37 2.18 -0.67; O -2.93 1.02 -1.44"}, "hops": [{"top_eV": 1.5, "neighbours_at_the_top_Å": "O 1.97, O 1.99, O 2.17, O 2.34", "next_site_eV": 0.8, "neighbours_there_Å": "O 2.03, O 2.08, O 2.19, O 2.35, O 2.41", "guest_moves_Å": 1.8, "film's_largest_move_Å": 1.7, "lesser_sites_passed": 1}, {"top_eV": 1.72, "neighbours_at_the_top_Å": "O 1.91, O 2.03, O 2.04", "next_site_eV": 0.11, "neighbours_there_Å": "O 1.96, O 2.04, O 2.09, O 2.21, O 2.21", "guest_moves_Å": 4.4, "film's_largest_move_Å": 0.4, "lesser_sites_passed": 1}, {"top_eV": 2.75, "neighbours_at_the_top_Å": "O 1.90, O 1.93, O 1.96, O 2.10, Hf 2.74", "next_site_eV": 1.76, "neighbours_there_Å": "O 2.06, O 2.10, O 2.14, O 2.26, O 2.30, O 2.35", "guest_moves_Å": 4.2, "film's_largest_move_Å": 0.6, "lesser_sites_passed": 1}, {"top_eV": 2.06, "neighbours_at_the_top_Å": "O 2.00, O 2.12, O 2.14, O 2.17", "next_site_eV": 1.8, "neighbours_there_Å": "O 2.06, O 2.07, O 2.24, O 2.30, O 2.47, O 2.54", "guest_moves_Å": 1.5, "film's_largest_move_Å": 0.3}, {"top_eV": 2.02, "neighbours_at_the_top_Å": "O 1.97, O 2.17, O 2.17, O 2.65", "next_site_eV": 0.94, "neighbours_there_Å": "O 2.02, O 2.09, O 2.10, O 2.37, O 2.55", "guest_moves_Å": 3.0, "film's_largest_move_Å": 0.4}], "film's_bonds_changed_at_the_end": {"broken": {"Hf–O": 3}, "made": {"Hf–O": 3}}, "lasting_change_in_the_film_eV": -0.92}}}, "run_times": ["further relaxations at one charge, in r²SCAN at the searches' cutoff, in our DFT code, 4 runs (109 atoms): 118 to 167 s each on one H100.", "a stretch of the search for hops, in r²SCAN at the searches' cutoff, in our DFT code, 9 runs (109 atoms): 687 to 1,753 s each on one H100.", "searches for saddles and their ends with a learned potential, and not DFT, 8 runs (109 atoms): 193 to 567 s each on one shared H100.", "saddles from proposed paths, in r²SCAN at the searches' cutoff, in our DFT code, 4 runs (109 atoms): 130 to 390 s each on one H100.", "bands that could complete a lower chain, in r²SCAN at the searches' cutoff, in our DFT code, 3 runs (109 atoms): 32 to 56 s each on one H100.", "single points in r²SCAN, with the search for lower states, in our DFT code, 16 runs (108 to 109 atoms): 157 to 1,169 s each on 8 vCPUs (AMD EPYC, AMD EPYC 9755, Intel Xeon 6975P-C).", "single points in r²SCAN, then r²SCAN+rVV10, then PBEsol, with the search for lower states, in our DFT code, 10 runs (109 atoms): 323 to 671 s each on 8 vCPUs (AMD EPYC, AMD EPYC 9755, Intel Xeon).", "single points in HSE06, then DD-PBE0, with the search for lower states, in our DFT code, 10 runs (109 atoms): 32 to 48 s each on one H100.", "relaxations of the film with the guest taken out, in r²SCAN at the searches' cutoff, in our DFT code, 5 runs (108 atoms): 175 to 485 s each on 4 vCPUs (AMD EPYC, AMD EPYC 9755)."]}